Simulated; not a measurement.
{"formula": "U2I6Br", "space_group": "P1", "property": "refractive index and optical absorption", "method": {"name": "r²SCAN+U by independent particles, moved to HSE06's gap, without excitons, local fields, phonons or spin–orbit coupling", "program": "dft", "known_error": "We have no test on magnets, and in our tests on 54 other crystals with direct gaps over 1.2 eV, it missed the refractive index measured below the gap by 3% on average."}, "notes": ["Spin–orbit coupling, which is left out, splits a partly filled f shell, and may change the gap and this spectrum markedly.", "The onsets share the error of HSE06's gap. We have no test on such magnets, and in our tests on four magnetic dioxides of actinides HSE06 missed the measured gap by 0.3 eV on average.", "Coordinates of k are in the reciprocal axes of the conventional cell.", "The remaining notes are on the crystal's structure and ground state.", "The ground state's moments on uranium are the spins alone, without the orbital moments that spin–orbit coupling brings. The real moments on uranium, and their order, may be quite different, or they may vanish.", "In our tests on UO₂, CeO₂ and CeF₃, the gap in r²SCAN+U was about 1 to 3 eV too narrow (against the measured gaps in Chen and Kaltsoyannis, J. Phys. Chem. C 126, 11426, 2022; Lukens et al., Chemical Science, 2023; and Itoh et al., Journal of Luminescence, 2009).", "r²SCAN+U can choose the wrong magnetic order, or give one to a crystal that really has none."], "caution": "Some of these results are doubtful; see the notes after them.", "values": {"refractive_index_at_long_wavelengths": 2.23, "electronic_permittivity": 4.95, "refractive_index_at_589_nm": 2.02, "refractive_index_at_589_nm_by_polarisation": {"at 8° from c": 1.97, "at 22° from a": 2.03, "nearly perpendicular to the ac plane": 2.06}, "birefringence_at_long_wavelengths": 0.707, "birefringence_at_589_nm": 0.091, "abbe_number": null, "onset_of_direct_absorption_at_1_per_μm_eV": 0.74, "onset_above_band_gap_eV": 0.05, "onset_of_direct_absorption_at_10_per_μm_eV": 0.82, "direct_absorption_at_589_nm_per_μm": 2.3, "efficiency_of_an_ideal_solar_cell_0.5_μm_thick_by_direct_absorption_percent": 13.3}, "structure": {"cell": {"a": 7.775, "b": 8.765, "c": 8.396, "alpha": 108.59, "beta": 116.5, "gamma": 88.38}, "sites": [["U", "1a", 0, 0, 0], ["U", "1a", 0.2812, 0.1557, 0.5772], ["I", "1a", -0.0078, 0.8371, 0.2771], ["I", "1a", -0.0167, 0.3154, 0.3026], ["I", "1a", 0.0262, 0.2269, 0.788], ["I", "1a", 0.4429, 0.0777, 0.2824], ["I", "1a", 0.5465, 0.4558, 0.8288], ["I", "1a", 0.546, -0.0671, 0.7831], ["Br", "1a", 0.0462, 0.7269, 0.7717]], "relaxed_in": "r²SCAN+U (U = 1 eV on uranium)", "starting_structure": "a calculated one from the Alexandria database"}, "ground_state": {"method": "r²SCAN+U", "program": "dft", "energy_above_hull_meV_per_atom": 50, "magnetic_order": "ferromagnetic", "kind_of_order_is_decided_in_this_method": false}, "notes_on_the_results": {"notes": ["Every transition is moved up by 0.38 eV, which makes the least direct gap 0.74 eV, as in HSE06. The band gap in HSE06 is 0.69 eV, and without phonons nothing is absorbed between the two.", "The transition across r²SCAN+U's least direct gap, at the zone-boundary point k = (0, 0, 0.5), is weak: its Kane energy 2|p|²/m is 0.08 eV, as a mean over polarisations. No transition at that point up to 3.0 eV higher has a mean Kane energy of 1 eV. But absorption is strong just above that gap, so the transition across the least direct gap doesn't describe the edge.", "Some polarisation reaches 1 per μm at 0.74 eV, and each has done so by 1.91 eV. But they don't all reach it at once until 2.45 eV.", "Up to 8 eV, the mean ε₂, smoothed by 0.1 eV, has peaks of 4.7 at 0.9 eV, 0.32 at 2.1 eV and 3.7 at 5.4 eV.", "Light of 589 nm lies above the direct gap, so the index there is the real part of a complex one, which we haven't tested and which can change fast with the wavelength. The mean index rises by 0.0980 from 656 to 486 nm, for an Abbe number of 10.4, which doesn't count, since the crystal absorbs at or near those wavelengths.", "Sunlight (AM1.5G) offers 60.8 mA/cm² above the band gap of 0.69 eV, of which a film 500 nm thick on a mirror, with no reflection at its front, absorbs 35.6. With only the radiative loss of a perfect absorber with that gap, a film's efficiency would be 13.3%. That is as uncertain as the absorption near the edge.", "The shift exceeds the gap that it corrects, so the strength of the absorption near the edge is uncertain. Where that absorption is strong, the index is uncertain too, even at long wavelengths. In a magnet one shift for all transitions is crude, and those within an ion's own shell, which colour many such crystals, are missing. Local fields would lower the index and the absorption most for light polarised perpendicular to its layers. In our tests on four layered semiconductors, that index less the one within the layers was 0.2 to 0.6 too high, so a large birefringence may be half the real one, and a small one many times too small or of the wrong sign. With uranium, spin–orbit coupling could lower the edge by anything from almost nothing to about 1.2 eV, and no value from this spectrum is corrected for that. If p, d or f levels of uranium and I form a band edge, spin–orbit coupling mixes them, which can brighten a weak or forbidden transition, though not one that parity forbids, and can shrink the spread between polarisations. r²SCAN+U misplaces the f levels of uranium, so the transitions from or to them are unreliable.", "The remaining notes are on the crystal's structure and ground state.", "The crystal's relaxation moved far from the starting structure.", "The magnetic order is undecided, since the lowest states are too close to rank with confidence.", "The gap depends on the order: in r²SCAN+U and on the same k-points, another state, with opposed spins and no net moment, has a gap that is 0.08 eV wider."]}, "run_times": {"this_property": ["HSE06 single point with band energies, with its SCF unconverged, 2 runs (9 atoms, 18 k-points, bands at 6 k-points, spin-polarised): 2.4 to 2.6 min each on 16 vCPUs (Intel Xeon).", "PBEsol+U single point, 2 runs (9 atoms, 8 k-points, spin-polarised): 13 s to 2.5 min each on 4 vCPUs (AMD EPYC).", "PBEsol+U search for the lowest filling of the orbitals (9 atoms, 8 k-points, spin-polarised, light settings): 5.5 min on 4 vCPUs (AMD EPYC).", "HSE06 single point with band energies (9 atoms, 18 k-points, bands at 6 k-points, spin-polarised): 45 min on 16 vCPUs (Intel Xeon).", "r²SCAN+U single point with independent-particle optics, with its SCF unconverged, 2 runs (9 atoms, 120 k-points, spin-polarised): 10 min (1 k-point for the optics, 38 empty bands) and 11 min (102 empty bands) on 16 vCPUs.", "r²SCAN+U single point with independent-particle optics (9 atoms, 120 k-points, 102 empty bands, k·p interpolation between the k-points, spin-polarised): 29 min on 32 vCPUs (AMD EPYC).", "r²SCAN+U single point with independent-particle optics (9 atoms, 120 k-points, 1 k-point for the optics, 38 empty bands, spin-polarised): 14 min on 16 vCPUs (Intel Xeon).", "Together these used 39 vCPU-hours."]}}